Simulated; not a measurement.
{"molecule": "[NbF5]2", "what": "How niobium pentafluoride dimer ionises, takes up an electron and breaks into ions, in the gas", "formula": "F10Nb2", "about": "Each species is calculated as one molecule in vacuum, in its lowest form found. Molecules are chosen to fill series, and some have never been made.", "method": {"program": "PySCF 2.15.1, with density fitting. Our own code converges most of its orbitals, by direct minimisation, moves the atoms, and does some of its sums in a faster order.", "structures": "Relaxed in ωB97X-D3(BJ) and def2-TZVP (def2-SVP on C and H past 12 atoms), with core potentials beyond Kr, and with diffuse s and p functions for an anion. Differences of its forces gave the harmonic vibrations. Hirshfeld's charges and spins rest on spherical, spin-restricted Hartree–Fock atoms in their ground configurations, with fractional fillings.", "search": "A neutral's shapes, conformers and spins were searched with the learned potential OrbMol-v2, and then with DFT. Each ion was relaxed in its likely spins, first in def2-SVP, from the neutral's structure, from forms that the potential proposed and, with up to 8 atoms, from stretched and bent ones. It's the lowest form that any start reached, even if its bonds changed. Other isomers weren't searched for, and may lie lower.", "energies": "Differences of single points on those structures, with all electrons and scalar relativity (X2C), in x2c-TZVPPall with diffuse s, p and d functions (on H, x2c-TZVPall with a diffuse s). Each electronic state is the lowest found in ωB97X-D3(BJ), and the other methods start from it. Open shells are unrestricted, and so is a singlet where that was found to lower it. The main method is ωB97M-V, whose VV10 term is added after convergence, and B2GP-PLYP is a double hybrid. Each species has the spin that is lowest in ωB97M-V, unless all three other functionals put another lower. PBE0, and r²SCAN more so, tend to spread a hole or an extra electron too widely, which makes such ions too stable. An anion counts only if it holds its electron, in ωB97M-V and at its own structure, since the energy of one that doesn't depends on the basis.", "shared_terms": "Every method's value includes the same spin–orbit shift, from two-component X2C with Boettger's screening, in a split-valence basis, with 30% exact and 70% non-collinear Slater exchange, whose spin part is scaled where a transition metal's spin would otherwise change. In tests that scaling itself lowered a state by up to 0.14 eV (2% of an ionisation energy), and which states had it isn't recorded. The shift can also miss much of a degenerate level's lowering, which matters most in small radicals of heavy metals. Adiabatic values and thresholds are for 0 K, with the same unscaled zero-point energies. Vertical ones have none. An affinity is positive where the anion lies below the neutral.", "neutrals_whose_search_was_refined_in_PBE0-D3(BJ)_in_dft": ["[NbF5]2", "NbF5"]}, "checks_against_measurements": ["On 24 measured vertical ionisation energies of transition metals' compounds (d⁰ and d¹⁰ halides and oxides, metallocenes and two carbonyls), ωB97M-V is off by a mean of 0.22 eV (2.3%), which passes the limit of 5% that was set beforehand, as do its trends. It had no case like this one, so this counts as unchecked.", "On 23 measured adiabatic ionisation energies of transition metals' compounds (small oxides, carbonyls, Cp compounds and three monofluorides), ωB97M-V is off by a mean of 0.22 eV (2.9%), which passes the limit of 5% that was set beforehand, as do its trends. It had no case like this one, so this counts as unchecked.", "On 36 measured adiabatic electron affinities of transition metals' compounds (mostly oxides and carbonyls, with only two halides), ωB97M-V is off by a mean of 0.20 eV (9.8%), which passes the limit of 12% that was set beforehand, as do its trends. It had no case like this one, so this counts as unchecked.", "On 14 measured vertical detachment energies (two thirds of them of metal halides' closed-shell anions), ωB97M-V is off by a mean of 0.13 eV (2.7%), but that is too few to judge. It gave no value for 1 more. Its mean signed error is -2.0%, and its largest is 0.22 eV. Its differences between related molecules are 17% off, and 5 of the 5 that are clearly not zero have the right sign. The other methods' mean errors are PBE0-D3(BJ) 11.1% on 14, r²SCAN-D4 15.0% on 14, B2GP-PLYP-D3(BJ) 5.4% on 14, CCSD(T) 1.2% on 14.", "On 16 measured thresholds of dissociative ionisation (of halomethanes, three hydrides and three carbonyls), ωB97M-V is off by a mean of 0.25 eV (2.1%), which passes the limit of 3% that was set beforehand, as do its trends. It had no case like this one, so this counts as unchecked.", "Vertical affinities and the other thresholds have no check of their own."], "check_of_the_search": "120 of these molecules, of up to 25 atoms, were drawn at random and calculated again from other starts, with twice the search. Of 63 main-group ones, 59 kept their ionisation energies and adiabatic affinity within 0.05 eV (about 0.5% of an ionisation energy), and in 1 a value changed by over 0.2 eV or only one search found the ion. Of 57 with a transition metal, 54 kept their ionisation energies and adiabatic affinity within 0.05 eV (about 0.5% of an ionisation energy), and in none a value changed by over 0.2 eV or only one search found the ion.", "check_in_a_second_code": "Psi4 1.11 repeated ωB97M-V's single points for 56 small molecules drawn at random, from its own first guess and with no search for the electronic state. Of 99 adiabatic ionisation energies and affinities, 88 agree within 0.02 eV (about 0.2% of an ionisation energy, or 1% of an affinity), and 9 differ by over 0.1 eV. In 8 of those Psi4's total energies are the higher, as they would be if it stopped in a higher state. The median difference is 0.3 meV. ", "doubts": ["Some of these results are doubtful; see the notes after them."], "ionisation": {"vertical_ionisation_energy": {"eV": {"ωB97M-V": 14.98, "PBE0-D3(BJ)": 14.25, "r²SCAN-D4": 13.4, "B2GP-PLYP-D3(BJ)": 15.13}, "agreement": "They agree on its sign, and span 1.73 eV (12% of ωB97M-V's).", "of_which_eV": {"spin–orbit": 0.0}}, "adiabatic_ionisation_energy": {"eV": {"ωB97M-V": 12.89, "PBE0-D3(BJ)": 12.75, "r²SCAN-D4": 12.69, "B2GP-PLYP-D3(BJ)": 12.97}, "agreement": "They agree on its sign, and span 0.28 eV (2% of ωB97M-V's).", "of_which_eV": {"zero-point": -0.02, "spin–orbit": 0.0}}, "the_ion's_relaxation_from_the_neutral's_structure_in_ωB97M-V_eV": -2.08, "the_orbital_that_is_emptied_in_ωB97M-V": {"percent_on": {"F 2p": 99}, "rms_radius_Å": 2.1, "without_that_electron_it_is_a": "doublet"}}, "attachment": {"vertical_electron_affinity": {"eV": {"ωB97M-V": 2.01, "PBE0-D3(BJ)": 2.32, "r²SCAN-D4": 2.23, "B2GP-PLYP-D3(BJ)": 2.11}, "agreement": "They agree on its sign, and span 0.31 eV (15% of ωB97M-V's).", "of_which_eV": {"spin–orbit": 0.01}}, "adiabatic_electron_affinity": {"eV": {"ωB97M-V": 2.98, "PBE0-D3(BJ)": 2.86, "r²SCAN-D4": 2.64, "B2GP-PLYP-D3(BJ)": 2.86}, "agreement": "They agree on its sign, and span 0.34 eV (11% of ωB97M-V's).", "of_which_eV": {"zero-point": 0.05, "spin–orbit": 0.0}}, "anion's_vertical_detachment_energy": {"eV": {"ωB97M-V": 3.96, "PBE0-D3(BJ)": 3.85, "r²SCAN-D4": 3.47, "B2GP-PLYP-D3(BJ)": 3.79}, "agreement": "They agree on its sign, and span 0.49 eV (12% of ωB97M-V's).", "of_which_eV": {"spin–orbit": 0.0}}, "the_ion's_relaxation_from_the_neutral's_structure_in_ωB97M-V_eV": -0.92, "the_extra_electron's_orbital_in_the_relaxed_anion_in_ωB97M-V": {"percent_on": {"Nb 4d": 72, "F 2p": 19, "beyond the free atoms' filled and partly filled shells": 9}, "rms_radius_Å": 1.3, "without_that_electron_it_is_a": "singlet"}}, "breaking": {"a_threshold_is": "The least energy that an electron has to bring, for two parts at rest in their lowest forms. An ion can appear later than that, since no barrier or rate of breaking is calculated, and attachment happens only at the molecule's resonances, which aren't calculated either. A negative threshold means that the step gives out energy. To break a bond into neutrals or an ion pair, an electron usually has to excite the molecule first, which can take several eV more than the energy given. Only the breaks that are listed were calculated, and another, such as one within a ligand or the loss of H2 or HX, may need less.", "breaks": [{"parts": [{"species": "NbF5", "name": "niobium pentafluoride", "spins": {"NbF5": "singlet", "NbF5⁺": "doublet", "NbF5⁻": "doublet"}, "in_ωB97M-V_eV": {"adiabatic ionisation energy": 13.22, "adiabatic electron affinity": 1.96}}], "thresholds": [{"bond dissociation energy at 0 K": "[NbF5]2 → NbF5 + NbF5", "eV": {"ωB97M-V": 1.01, "PBE0-D3(BJ)": 0.79, "r²SCAN-D4": 0.94, "B2GP-PLYP-D3(BJ)": 1.08}, "agreement": "They agree on its sign, and span 0.29 eV (29% of ωB97M-V's).", "of_which_eV": {"zero-point": -0.04, "spin–orbit": 0.0}}, {"dissociative ionisation": "e⁻ + [NbF5]2 → NbF5⁺ + NbF5 + 2 e⁻", "eV": {"ωB97M-V": 14.23, "PBE0-D3(BJ)": 13.93, "r²SCAN-D4": 14.14, "B2GP-PLYP-D3(BJ)": 14.32}, "agreement": "They agree on its sign, and span 0.39 eV (3% of ωB97M-V's).", "of_which_eV": {"zero-point": -0.07, "spin–orbit": 0.0}, "dissociation_energy_of_[(NbF5)2]⁺_into_these_in_ωB97M-V_eV": 1.34}, {"dissociative attachment": "e⁻ + [NbF5]2 → NbF5⁻ + NbF5", "eV": {"ωB97M-V": -0.95, "PBE0-D3(BJ)": -1.01, "r²SCAN-D4": -0.6, "B2GP-PLYP-D3(BJ)": -0.77}, "agreement": "They agree on its sign, and span 0.41 eV (43% of ωB97M-V's).", "of_which_eV": {"zero-point": -0.11, "spin–orbit": -0.01}, "dissociation_energy_of_[(NbF5)2]⁻_into_these_in_ωB97M-V_eV": 2.03}, {"ion pair": "e⁻ + [NbF5]2 → NbF5⁺ + NbF5⁻ + e⁻", "eV": {"ωB97M-V": 12.27, "PBE0-D3(BJ)": 12.13, "r²SCAN-D4": 12.61, "B2GP-PLYP-D3(BJ)": 12.46}, "agreement": "They agree on its sign, and span 0.48 eV (4% of ωB97M-V's).", "of_which_eV": {"zero-point": -0.13, "spin–orbit": -0.01}}]}]}, "structures": [{"species": "[NbF5]2", "spin": "singlet", "in_ωB97X-D3(BJ)": {"parts": [{"part": "Nb", "count": 1, "Hirshfeld_charge_e": 1.08}, {"part": "Nb", "count": 1, "distances_Å": {"Nb–Nb": 3.403}, "Hirshfeld_charge_e": 1.08}, {"part": "F", "count": 2, "distances_Å": {"Nb–F": [2.092, 2.093]}, "Hirshfeld_charge_e": -0.23}, {"part": "F", "count": 4, "distances_Å": {"Nb–F": [1.851, 3.64]}, "Hirshfeld_charge_e": -0.23}, {"part": "F", "count": 4, "distances_Å": {"Nb–F": [1.824, 4.758]}, "Hirshfeld_charge_e": -0.2}], "zero_point_energy_eV": 0.667, "atoms_Å": "Nb 0.000 0.000 0.000; F 0.830 1.871 0.434; F -0.841 0.228 1.633; F -1.098 -1.345 -0.557; F 1.432 -0.899 0.683; F 0.765 0.279 -1.662; Nb -0.501 3.361 -0.190; F -1.331 1.490 -0.625; F 0.340 3.133 -1.823; F 0.597 4.706 0.367; F -1.934 4.259 -0.873; F -1.266 3.081 1.471"}}, {"species": "[(NbF5)2]⁺", "spin": "doublet", "⟨S²⟩_in_ωB97M-V": 0.75, "starts_relaxed": {"by the learned potential": 17, "by DFT": 2}, "in_ωB97X-D3(BJ)": {"parts": [{"part": "Nb", "count": 1, "Hirshfeld_charge_e": 1.17, "Hirshfeld_spin": 0.0}, {"part": "Nb", "count": 1, "distances_Å": {"Nb–Nb": 3.453}, "Hirshfeld_charge_e": 1.18, "Hirshfeld_spin": 0.0}, {"part": "F", "count": 2, "distances_Å": {"Nb–F": [1.982, 2.219]}, "Hirshfeld_charge_e": -0.2, "Hirshfeld_spin": 0.0}, {"part": "F", "count": 1, "distances_Å": {"Nb–F": [1.826, 3.512]}, "Hirshfeld_charge_e": -0.18, "Hirshfeld_spin": 0.0}, {"part": "F", "count": 1, "distances_Å": {"Nb–F": [1.793, 4.742]}, "Hirshfeld_charge_e": -0.14, "Hirshfeld_spin": 0.0}, {"part": "F", "count": 1, "distances_Å": {"Nb–F": [1.793, 4.771]}, "Hirshfeld_charge_e": -0.14, "Hirshfeld_spin": 0.0}, {"part": "F", "count": 1, "distances_Å": {"Nb–F": [1.865, 3.404]}, "Hirshfeld_charge_e": -0.19, "Hirshfeld_spin": 0.07}, {"part": "F", "count": 1, "distances_Å": {"Nb–F": [2.479, 3.556]}, "Hirshfeld_charge_e": 0.12, "Hirshfeld_spin": 0.91}, {"part": "F", "count": 1, "distances_Å": {"Nb–F": [1.799, 4.654]}, "Hirshfeld_charge_e": -0.15, "Hirshfeld_spin": 0.0}, {"part": "F", "count": 1, "distances_Å": {"Nb–F": [1.799, 4.642]}, "Hirshfeld_charge_e": -0.15, "Hirshfeld_spin": 0.0}, {"part": "F", "count": 1, "distances_Å": {"Nb–F": [1.786, 4.283]}, "Hirshfeld_charge_e": -0.12, "Hirshfeld_spin": 0.0}], "zero_point_energy_eV": 0.65, "atoms_Å": "Nb 0.000 0.000 0.000; F 0.704 2.004 0.643; F -0.783 0.178 1.639; F -1.069 -1.247 -0.717; F 1.497 -0.867 0.472; F 0.624 0.782 -1.574; Nb -0.652 3.384 0.211; F -1.431 1.652 -0.361; F 0.453 2.932 -1.961; F 0.673 4.601 0.191; F -1.764 4.186 -0.954; F -1.435 3.612 1.800"}}, {"species": "[(NbF5)2]⁻", "spin": "doublet", "⟨S²⟩_in_ωB97M-V": 0.75, "starts_relaxed": {"by the learned potential": 17, "by DFT": 3}, "in_ωB97X-D3(BJ)": {"parts": [{"part": "Nb", "count": 1, "Hirshfeld_charge_e": 1.02, "Hirshfeld_spin": 0.01}, {"part": "Nb", "count": 1, "distances_Å": {"Nb–Nb": 3.442}, "Hirshfeld_charge_e": 0.79, "Hirshfeld_spin": 0.83}, {"part": "F", "count": 2, "distances_Å": {"Nb–F": [1.987, 2.283]}, "Hirshfeld_charge_e": -0.24, "Hirshfeld_spin": 0.02}, {"part": "F", "count": 2, "distances_Å": {"Nb–F": [1.874, 3.921]}, "Hirshfeld_charge_e": -0.27, "Hirshfeld_spin": 0.0}, {"part": "F", "count": 2, "distances_Å": {"Nb–F": [1.864, 4.863]}, "Hirshfeld_charge_e": -0.27, "Hirshfeld_spin": 0.0}, {"part": "F", "count": 2, "distances_Å": {"Nb–F": [1.887, 3.58]}, "Hirshfeld_charge_e": -0.29, "Hirshfeld_spin": 0.0}, {"part": "F", "count": 2, "distances_Å": {"Nb–F": [1.92, 4.974]}, "Hirshfeld_charge_e": -0.34, "Hirshfeld_spin": 0.07}], "zero_point_energy_eV": 0.613, "atoms_Å": "Nb 0.000 0.000 0.000; F 0.026 1.985 -0.076; F -0.879 0.069 1.654; F -0.316 -1.835 -0.085; F 1.645 -0.011 0.876; F 0.881 -0.074 -1.653; Nb -1.893 2.647 -1.121; F -1.714 0.376 -0.927; F -0.819 2.287 -2.630; F -1.681 4.555 -1.081; F -3.581 2.794 -2.023; F -2.547 2.423 0.634"}}], "notes_on_the_results": {"doubts": ["ωB97M-V probably spreads the hole over the fluorines too widely. For 112 smaller fluorides where r²SCAN is similarly low, its vertical ionisation energy was a median 0.31 eV (2%) below CCSD(T)'s, and mostly 0.1 to 0.5 eV."]}, "run_times": ["ωB97X-D3(BJ) relaxations of a neutral species, with its vibrations, and its single points in four functionals and with spin–orbit coupling, and its ions at that structure, its Hartree–Fock orbitals and its dipole in small fields, in PySCF (12 atoms): 1,992 s on 16 vCPUs (AMD EPYC).", "search over the ions' shapes, conformers and spins, with the learned potential OrbMol-v2, 2 runs (6 to 12 atoms): 28 to 29 s each on 4 vCPUs (AMD EPYC).", "ωB97X-D3(BJ) relaxations of a cation, with its vibrations, and its single points in four functionals and with spin–orbit coupling, in PySCF (12 atoms): 3,092 s on 16 vCPUs (AMD EPYC).", "ωB97X-D3(BJ) relaxations of an anion, with its vibrations, and its single points in four functionals and with spin–orbit coupling, in PySCF (12 atoms): 2,245 s on 16 vCPUs (AMD EPYC).", "ωB97X-D3(BJ) relaxations of a neutral species, with its vibrations, and its single points in four functionals and with spin–orbit coupling, and its ions at that structure, its Hartree–Fock orbitals and its dipole in small fields, in PySCF (6 atoms): 707 s on 4 vCPUs (AMD EPYC).", "ωB97X-D3(BJ) relaxations of a cation, with its vibrations, and its single points in four functionals and with spin–orbit coupling, in PySCF (6 atoms): 1,369 s on 4 vCPUs (AMD EPYC).", "ωB97X-D3(BJ) relaxations of an anion, with its vibrations, and its single points in four functionals and with spin–orbit coupling, in PySCF (6 atoms): 857 s on 4 vCPUs (AMD EPYC)."]}